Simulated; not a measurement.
{"formula": "Sr2MgPd4Sn3", "space_group": "P-4m2", "property": "Mössbauer parameters", "of": {"nucleus": "119Sn"}, "method": {"name": "r²SCAN", "program": "dft", "known_error": "In our tests its isomer shifts missed 27 measured ones by 0.12 mm/s on average, and its splittings were typically a quarter off, and too large for tin(II)."}, "notes": ["The parameters are for atoms at rest. Velocities are for the γ ray of 23.87 keV. The splitting has the sign of eQVzz, for the excited level's tabulated quadrupole moment Q of −132 mb (Stone, IAEA, INDC(NDS)-0833, 2021). A site's number counts its element's sites in the structure's order.", "The isomer shift is against CaSnO₃ or SnO₂, from the density at the nucleus by a straight line that is fitted to the measured shifts of 27 sites. How well it ranks similar crystals hasn't been tested.", "Spin–orbit coupling is left out, which can move the gradients at and beside Sn. In our tests it moved some heavy elements' by next to nothing, and Bi's in Bi₂Se₃ by over half."], "structure": {"cell": {"a": 4.617, "c": 10.786}, "sites": [["Sr", "2g", 0, 0.5, 0.2578], ["Mg", "1a", 0, 0, 0], ["Pd", "1c", 0.5, 0.5, 0.5], ["Pd", "1d", 0, 0, 0.5], ["Pd", "2g", 0, 0.5, 0.8702], ["Sn", "1b", 0.5, 0.5, 0], ["Sn", "2g", 0, 0.5, 0.6244]], "relaxed_in": "r²SCAN", "starting_structure": "a calculated one from the Alexandria database"}, "values": {"sites": {"Sn1": {"isomer_shift_mm_per_s": 1.73, "quadrupole_splitting_mm_per_s": 0.26, "Vzz_1e21_V_per_m2": -3.13, "asymmetry": 0, "Vzz_axis": "along c"}, "Sn2": {"isomer_shift_mm_per_s": 1.82, "quadrupole_splitting_mm_per_s": -0.04, "Vzz_1e21_V_per_m2": 0.47, "asymmetry": 0.55, "Vzz_axis": "at right angles to c"}}, "mean_isomer_shift_mm_per_s": 1.79}, "ground_state": {"method": "r²SCAN", "program": "dft", "energy_above_hull_meV_per_atom": 17, "magnetic_order": "none"}, "notes_on_the_results": {"notes": ["By Löwdin's projections, Sn1's valence shell holds 1.42 s and 3.18 p electrons, of which the p orbital along the axis of Vzz holds 1.04 electrons, and the two across it 1.07 each on average; Sn2's valence shell holds 1.36 s and 2.86 p electrons, of which the p orbital along the axis of Vzz holds 0.97 electrons, and the two across it 0.94 each on average. These counts move charge from anions to cations, so they compare only between sites with like neighbours, and to about 0.03 electron. In our tests an imbalance of under 0.2 electron followed the gradient poorly. In a few test crystals an s electron was worth about +3.6 mm/s of shift, and a p electron −0.4."]}, "run_times": {"this_property": ["r²SCAN single point with electric field gradients (10 atoms, 1,690 k-points): 33 s on 16 vCPUs (AMD EPYC).", "r²SCAN single point with electric field gradients (10 atoms, 784 k-points): 62 s on 4 vCPUs (AMD EPYC).", "r²SCAN single point (10 atoms, 384 k-points): 49 s on 4 vCPUs (AMD EPYC).", "Together these used 16 vCPU-minutes."]}}